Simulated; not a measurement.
{"material": "Pm-3m LaMg(100) on Pnma NiGe(001)", "family": "joints between two conductors", "design": {"substrate": "NiGe", "film": "LaMg", "fit": 1}, "method": "One abrupt interface between two stoichiometric slabs in vacuum, at 0 K, with the film strained to the substrate. Indices are on the axes of each space group's standard setting. Each crystal was relaxed beforehand in r²SCAN+rVV10 in VASP. The learned potential PET-MAD ranked its faces and endings, and with D3 chose the arrangement, and but for magnetic metals and some other magnets set the film's thinning and inner displacements and each slab's far face, which DFT holds as they are. r²SCAN+rVV10 in our DFT code (PAW, 480 eV, dipole correction) relaxed up to 6 Å on each side of the interface, and the same atoms of each slab alone, for up to three pairs of endings. The values are those of the pair with the highest work of separation less the cost of its two cuts, which is the potential's less what the bare slabs gain in DFT.", "check_against_measurements": {"summary": "The works were compared with published values for 30 pairs. The 6 pairs of solid elements, whose values rest on estimated surface energies, were 0.27 J/m² off (root mean square), but the 24 of a metal on a carbide, nitride or boride, mostly measured as liquid drops and then raised by 28% (the median by which the solid metals' calculated surface energies exceed their liquids' measured surface tensions), were 1.3 J/m² too high on average, and their differences hardly beat predicting none (1.15 against 1.26 J/m²). The work functions of 41 faces, nearly all of elements, were 0.31 eV off, and 0.11 eV too low on average. Works between other compounds, and the distance, are unchecked. About a fifth of the library was added after this comparison: most of its magnets, ordered alloys and semimetals, every crystal of over 24 atoms, and those with Pr, Nd or a noble gas.", "properties": {"work of separation": {"bar": "missed, with an error in a change of 1.18 J/m², against a bar of 0.45 and 1.44 for predicting no change", "least_change_taken_as_resolved": "1.45 J/m²"}, "contact potential": {"bar": "missed, with an error in a change of 0.41 eV, against a bar of 0.30 and 0.82 for predicting no change", "least_change_taken_as_resolved": "0.45 eV"}}}, "warnings": ["Nothing tests how far the two crystals would react in time, or whether this interface could be grown. Other faces, endings or oxygen contents can give very different values."], "caution": "Some of these results are doubtful; see the notes after them.", "substrate": {"formula": "NiGe", "space_group": "Pnma", "lattice_lengths_A": [5.315, 3.426, 5.777], "face": "(001)", "cells_in_the_ending": 1, "outer_planes_before_relaxing": "Ge, Ni at 0.6 Å, Ni at 1.3 Å, Ge at 1.9 Å", "on_the_relaxed_bare_face": "each element's outermost atom lies at a depth of 0.0 Å for Ge and 0.8 Å for Ni", "bare_work_function_eV": 4.57}, "film": {"formula": "LaMg", "space_group": "Pm-3m", "lattice_lengths_A": [3.963, 3.963, 3.963], "face": "(100)", "cells_in_the_ending": 1, "outer_planes_before_relaxing": "La, Mg at 2.0 Å", "on_the_relaxed_bare_face": "each element's outermost atom lies at a depth of 0.0 Å for La and 1.9 Å for Mg", "note": "The lattice lengths are the unstrained crystal's, and the bare levels the strained film's.", "bare_work_function_eV": 2.57}, "fit": "6 cells of LaMg(100) on 5 of NiGe(001), with [012] along [120], in 91.0 Å² and 116 atoms; the film is strained by +0.0% and −3.4% in the plane and +2.5% along its normal", "values": {"work_of_separation_J_per_m2": 3.04, "shortest_distance_across_A": 2.83, "contact_potential_eV": -2.0}, "standard_errors": {}, "definitions": {"work_of_separation_J_per_m2": "The energy to part the interface into two relaxed slabs, with the film still strained.", "shortest_distance_across_A": "The shortest distance between an atom of the substrate and one of the film.", "contact_potential_eV": "The film's work function less the substrate's, on the bare faces that join."}, "search": ["the learned potential PET-MAD, with D3's dispersion, relaxed 32 placings of 2 pairs of endings, and has a work of separation of 3.02 J/m² for this one", "NiGe ends, before relaxing and in one cell of its face, in Ge, Ni at 0.6 Å, Ni at 1.3 Å, Ge at 1.9 Å", "LaMg ends, before relaxing and in one cell of its face, in La, Mg at 2.0 Å"], "other_endings": ["in the same DFT with LaMg ending in Mg, La at 2.0 Å, which ranks 0.55 J/m² behind: contact potential −1.12 eV and work of separation 2.49 J/m², with a bare work function of 3.45 eV for LaMg and Mg–Ge nearest across (its joined cell's furthest atom, of Mg, moved 1.79 Å; less sure, for a rearranged joined cell and a slab that may have changed form)"], "bonding": "shortest distance across 2.83 Å (La–Ni, the film's atom first); contacts within 1.17 times their covalent radii and 0.7 Å of both atoms' shortest: La–Ni 16.5 per nm² at 2.83–3.50 Å, La–Ge 22.0 per nm² at 2.91–3.39 Å, Mg–Ge 1.1 per nm² at 2.96 Å", "structure": {"cell_A": [[-6.851, 5.315, 0.0], [-3.426, -10.63, 0.0], [0.0, 0.0, 35.84]], "symbols": "Ge Ni Ni Ge Ge Ni Ni Ge Ge Ni Ni Ge Ge Ni Ni Ge Ge Ni Ni Ge Ge Ni Ni Ge Ge Ni Ni Ge Ge Ni Ni Ge Ge Ni Ni Ge Ge Ni Ni Ge Ge Ni Ni Ge Ge Ni Ni Ge Ge Ni Ni Ge Ge Ni Ni Ge Ge Ni Ni Ge Ge Ni Ni Ge Ge Ni Ni Ge Ge Ni Ni Ge Ge Ni Ni Ge Ge Ni Ni Ge Mg La Mg La Mg La Mg La Mg La Mg La Mg La Mg La Mg La Mg La Mg La Mg La Mg La Mg La Mg La Mg La Mg La Mg La", "substrate_atoms": 80, "positions_from_the_learned_potential_A": [[-5.99, -3.7, 6.76], [-4.28, -5.19, 7.31], [-4.28, -2.6, 7.89], [-5.99, -1.03, 8.41], [-4.28, -4.26, 9.52], [-5.99, -2.67, 10.09], [-5.99, -0.03, 10.74], [-4.28, -1.64, 11.37], [-6.0, -3.66, 12.34], [-4.3, -5.24, 12.96], [-4.25, -2.62, 13.59], [-5.97, -1.12, 14.43], [-4.33, -4.11, 15.35], [-6.14, -2.73, 16.2], [-5.93, -0.12, 16.69], [-4.21, -1.73, 17.23], [-5.99, 1.62, 6.76], [-4.28, 0.12, 7.31], [-4.28, 2.71, 7.89], [-5.99, 4.29, 8.41], [-4.28, 1.05, 9.52], [-5.99, 2.65, 10.09], [-9.42, -5.35, 10.74], [-7.71, -6.95, 11.37], [-5.99, 1.62, 12.36], [-4.3, -0.01, 13.09], [-4.31, 2.64, 13.65], [-5.98, 4.24, 14.33], [-4.4, 1.09, 15.4], [-6.26, 2.63, 16.01], [-9.08, -5.33, 16.49], [-7.33, -4.32, 17.97], [-2.56, -3.7, 6.76], [-7.71, 0.12, 7.31], [-0.85, -2.6, 7.89], [-2.57, -1.03, 8.41], [-7.7, 1.05, 9.52], [-2.57, -2.67, 10.09], [-2.57, -0.03, 10.74], [-0.86, -1.64, 11.37], [-2.53, -3.7, 12.37], [-7.64, 0.02, 13.05], [-7.71, 2.66, 13.66], [-2.55, -1.09, 14.37], [-7.7, 0.94, 15.32], [-2.35, -2.67, 16.11], [-2.61, -0.0, 16.55], [-0.6, -1.17, 17.48], [-2.56, 1.62, 6.76], [-0.85, 0.12, 7.31], [-4.28, -7.92, 7.89], [-5.99, -6.34, 8.41], [-4.28, -9.58, 9.52], [-5.99, -7.98, 10.09], [-5.99, -5.35, 10.74], [-4.28, -6.95, 11.37], [-2.58, 1.58, 12.41], [-0.85, -0.0, 13.06], [-4.26, -7.99, 13.61], [-6.01, -6.39, 14.14], [-4.18, -9.65, 15.38], [-5.97, -8.13, 15.64], [-6.16, -5.43, 16.29], [-4.5, -6.95, 16.95], [-9.42, -3.7, 6.76], [-7.71, -5.19, 7.31], [-7.7, -2.6, 7.89], [-2.57, -6.34, 8.41], [-7.7, -4.26, 9.52], [-9.42, -2.67, 10.09], [-2.57, -5.35, 10.74], [-7.71, -1.64, 11.37], [-9.45, -3.69, 12.34], [-7.74, -5.27, 12.92], [-7.73, -2.56, 13.57], [-2.6, -6.32, 14.18], [-7.71, -4.21, 15.08], [-9.42, -2.65, 15.79], [-2.71, -5.4, 16.39], [-7.96, -1.49, 17.32], [-8.78, -0.97, 29.08], [-6.21, -1.86, 27.04], [-8.78, -0.97, 25.0], [-6.21, -1.86, 22.91], [-2.19, -6.19, 21.02], [-6.18, -1.88, 19.61], [-7.06, 4.34, 29.08], [-4.5, 3.46, 27.04], [-7.07, 4.35, 25.0], [-7.92, -7.12, 23.09], [-6.78, 4.05, 20.75], [-4.22, 3.13, 17.98], [-5.35, -8.06, 29.08], [-9.64, -3.63, 27.04], [-5.36, -8.05, 25.0], [-9.73, -3.69, 22.85], [-5.57, -7.75, 20.85], [-3.24, -8.92, 18.73], [-7.06, -4.52, 29.08], [-4.5, -5.4, 27.04], [-7.07, -4.51, 25.0], [-4.62, -5.39, 23.04], [-7.23, -4.84, 20.77], [-4.38, -4.54, 18.61], [-3.64, -2.74, 29.08], [-7.92, 1.69, 27.04], [-3.64, -2.74, 25.0], [-7.82, 1.64, 23.05], [-3.38, -2.95, 21.24], [-7.78, 1.34, 18.56], [-5.35, 0.8, 29.08], [-2.79, -0.08, 27.04], [-5.36, 0.8, 25.0], [-2.7, -0.05, 22.88], [-5.33, 1.15, 20.99], [-2.82, -0.33, 19.44]], "relaxed_positions_A": [[-5.99, -3.7, 6.76], [-4.28, -5.19, 7.31], [-4.28, -2.6, 7.89], [-5.99, -1.03, 8.41], [-4.28, -4.26, 9.52], [-5.99, -2.67, 10.09], [-5.99, -0.03, 10.74], [-4.28, -1.64, 11.37], [-5.99, -3.65, 12.35], [-4.29, -5.25, 12.96], [-4.23, -2.6, 13.56], [-5.96, -1.1, 14.41], [-4.28, -4.02, 15.35], [-6.19, -2.71, 16.16], [-5.96, -0.11, 16.66], [-4.23, -1.72, 17.17], [-5.99, 1.62, 6.76], [-4.28, 0.12, 7.31], [-4.28, 2.71, 7.89], [-5.99, 4.29, 8.41], [-4.28, 1.05, 9.52], [-5.99, 2.65, 10.09], [-9.42, -5.35, 10.74], [-7.71, -6.95, 11.37], [-5.99, 1.62, 12.36], [-4.3, -0.01, 13.08], [-4.32, 2.65, 13.65], [-5.97, 4.25, 14.36], [-4.42, 1.08, 15.39], [-6.31, 2.62, 16.02], [-9.16, -5.27, 16.52], [-7.32, -4.33, 17.89], [-2.56, -3.7, 6.76], [-7.71, 0.12, 7.31], [-0.85, -2.6, 7.89], [-2.57, -1.03, 8.41], [-7.7, 1.05, 9.52], [-2.57, -2.67, 10.09], [-2.57, -0.03, 10.74], [-0.86, -1.64, 11.37], [-2.52, -3.69, 12.36], [-7.65, 0.01, 13.05], [-7.69, 2.66, 13.66], [-2.53, -1.06, 14.33], [-7.76, 0.92, 15.34], [-2.31, -2.62, 16.11], [-2.6, -0.01, 16.5], [-0.6, -1.16, 17.53], [-2.56, 1.62, 6.76], [-0.85, 0.12, 7.31], [-4.28, -7.92, 7.89], [-5.99, -6.34, 8.41], [-4.28, -9.58, 9.52], [-5.99, -7.98, 10.09], [-5.99, -5.35, 10.74], [-4.28, -6.95, 11.37], [-2.57, 1.59, 12.41], [-0.82, -0.0, 13.03], [-4.24, -7.98, 13.6], [-6.0, -6.37, 14.17], [-4.19, -9.63, 15.37], [-5.99, -8.13, 15.63], [-5.95, -5.39, 16.31], [-4.53, -7.08, 17.04], [-9.42, -3.7, 6.76], [-7.71, -5.19, 7.31], [-7.7, -2.6, 7.89], [-2.57, -6.34, 8.41], [-7.7, -4.26, 9.52], [-9.42, -2.67, 10.09], [-2.57, -5.35, 10.74], [-7.71, -1.64, 11.37], [-9.42, -3.68, 12.34], [-7.72, -5.28, 12.91], [-7.73, -2.57, 13.61], [-2.61, -6.31, 14.22], [-7.66, -4.3, 15.1], [-9.39, -2.67, 15.82], [-2.81, -5.43, 16.44], [-7.96, -1.46, 17.3], [-8.79, -0.94, 29.16], [-6.23, -1.83, 27.12], [-8.8, -0.94, 25.08], [-6.22, -1.87, 22.96], [-2.15, -6.16, 21.08], [-6.16, -1.85, 19.55], [-7.08, 4.37, 29.16], [-4.51, 3.49, 27.12], [-7.08, 4.38, 25.08], [-7.96, -7.08, 23.17], [-6.87, 4.06, 20.78], [-4.26, 3.12, 17.93], [-5.36, -8.03, 29.16], [-9.65, -3.6, 27.12], [-5.37, -8.03, 25.08], [-9.73, -3.65, 22.95], [-5.58, -7.68, 20.9], [-3.15, -8.89, 18.87], [-7.08, -4.49, 29.16], [-4.51, -5.37, 27.12], [-7.08, -4.48, 25.08], [-4.59, -5.33, 23.09], [-7.21, -4.8, 20.81], [-4.36, -4.55, 18.64], [-3.65, -2.72, 29.16], [-7.94, 1.71, 27.12], [-3.66, -2.71, 25.08], [-7.86, 1.64, 23.13], [-3.36, -2.83, 21.25], [-7.78, 1.35, 18.59], [-5.36, 0.83, 29.16], [-2.8, -0.06, 27.12], [-5.37, 0.83, 25.08], [-2.71, 0.01, 22.92], [-5.36, 1.17, 21.06], [-2.86, -0.18, 19.31]], "largest_force_eV_per_A": 0.068}, "notes_on_the_results": {"warnings": ["The joined cell has rearranged, moving an atom of Ge in NiGe by 2.8 Å, and another search could end elsewhere."]}, "run_times": ["structure search with the learned potential PET-MAD and D3 (116 atoms): 236 s on 16 vCPUs (AMD EPYC).", "r²SCAN+rVV10 relaxation of a slab in our DFT code, 2 runs (80 to 116 atoms): 186 to 353 s each on 16 vCPUs (Intel Xeon).", "r²SCAN+rVV10 single point of a slab in our DFT code, 2 runs (80 to 116 atoms): 149 to 381 s each on 16 vCPUs (AMD EPYC, Intel Xeon).", "r²SCAN+rVV10 relaxation of a slab in our DFT code, 3 runs (36 to 116 atoms): 116 to 1,616 s each on 16 vCPUs (Intel Xeon).", "r²SCAN+rVV10 single point of a slab in our DFT code, 3 runs (36 to 116 atoms): 176 to 1,925 s each on 16 vCPUs (Intel Xeon)."]}